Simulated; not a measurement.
{"formula": "C10H8BrNO3", "space_group": "P2_1", "property": "effective masses", "method": {"name": "r²SCAN+rVV10 without spin–orbit coupling or phonons, as the bare bands' conductivity masses, averaged over each edge's carriers at 300 K", "program": "The DFT code and BoltzTraP2 26.3.1"}, "notes": ["A carrier's mass is the harmonic mean over directions.", "The distance to the next band is the least at one k-point, among the states within 0.1 eV of the edge.", "Values are capped at 50 mₑ. A heavier mass is only rough, and the interpolation's noise can make it far too light.", "Coordinates of k are in the reciprocal axes of the conventional cell.", "The remaining notes are on the crystal's structure and ground state.", "In a crystal of molecules, the gap in r²SCAN+rVV10 was typically 35 to 45% narrower than by G₀W₀ in our tests."], "caution": "Some of these results are doubtful; see the notes after them.", "structure": {"cell": {"a": 6.973, "b": 6.855, "c": 9.949, "beta": 97.09}, "sites": [["C", "2a", 0.1453, 0, 0.3534], ["C", "2a", 0.178, 0.9344, 0.588], ["C", "2a", 0.1795, 0.8116, 0.3232], ["C", "2a", 0.2222, 0.0581, 0.9507], ["C", "2a", 0.2317, 0.0499, 0.7143], ["C", "2a", 0.2586, 0.6785, 0.4272], ["C", "2a", 0.2888, 0.2476, 0.9555], ["C", "2a", 0.302, 0.2387, 0.7186], ["C", "2a", 0.3156, 0.7696, 0.5642], ["C", "2a", 0.3335, 0.3413, 0.8396], ["H", "2a", 0.0329, 0.8742, 0.5912], ["H", "2a", 0.0979, 0.1101, 0.2781], ["H", "2a", 0.1533, 0.7618, 0.2193], ["H", "2a", 0.1877, 0.9756, 0.0369], ["H", "2a", 0.3126, 0.6615, 0.6441], ["H", "2a", 0.3256, 0.3071, 0.6237], ["H", "2a", 0.3833, 0.491, 0.8436], ["H", "2a", 0.4637, 0.8247, 0.5671], ["O", "2a", 0.1444, 0.7792, 0.8293], ["O", "2a", 0.1608, 0.0742, 0.4779], ["O", "2a", 0.2888, 0.5044, 0.4067], ["N", "2a", 0.198, 0.9585, 0.8314], ["Br", "2a", 0.3142, 0.3751, 0.125]], "relaxed_in": "r²SCAN+rVV10", "starting_structure": "a measured one from the Crystallography Open Database"}, "values": {"electron_mass_mₑ": 5.4, "electron_masses_by_direction_mₑ": {"along b": 3.0, "along a": 4.8, "normal to the ab plane": "over 50"}, "electron_density_of_states_mass_mₑ": 5.8, "effective_density_of_conduction_states_at_300_K_per_cm3": 3.5e+20, "conduction_bottom_at": "Γ", "distance_to_the_next_conduction_band_eV": 0.17, "hole_mass_mₑ": 3.6, "hole_masses_by_direction_mₑ": {"along b": 1.8, "at 12° from a": 5.5, "at 12° from the normal to the ab plane": 12}, "hole_density_of_states_mass_mₑ": 3.3, "effective_density_of_valence_states_at_300_K_per_cm3": 1.5e+20, "valence_top_at": "zone-boundary point k = (0.5, 0, 0)", "distance_to_the_next_valence_band_eV": 0.1}, "ground_state": {"method": "r²SCAN+rVV10", "program": "dft", "energy_above_hull_meV_per_atom": 392, "magnetic_order": "none"}, "notes_on_the_results": {"notes": ["Electrons, whose edge lies at Γ: 3.05 mₑ along b, 4.77 along a and 64 normal to the ab plane, with a harmonic mean of 5.43. Their density-of-states mass, with all bands and valleys, is 5.79 mₑ. At the edge's own wavevector, the next band lies 0.27 eV higher. Among the states within 0.1 eV of the edge, that vertical distance falls to about 0.17 eV.", "HSE06 puts the conduction bottom at zone-boundary point k = (0, 0, 0.5), so the electrons' masses may differ from these."], "on_the_method": {"known_error": "We have no test on crystals of molecules or on bands as narrow as its electrons' and holes', whose masses depend strongly on the functional, and whose real carriers often hop as small polarons."}}, "run_times": {"this_property": ["r²SCAN+rVV10 single point with band energies, 6 runs (46 atoms, 24 k-points): from 8 s (bands at 1 k-point) to 2.6 min (bands at 320 k-points) on 16 vCPUs, summing to 5.0 min.", "BoltzTraP2, band interpolation and Boltzmann transport (46 atoms, 5 bands, 315 irreducible k-points): 4 s on 4 vCPUs (AMD EPYC).", "Together these used 81 vCPU-minutes."]}}